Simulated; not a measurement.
{"formula": "Mn9S8", "space_group": "Fm-3m", "property": "band gap", "method": {"name": "HSE06, without phonons or spin–orbit coupling", "program": "dft", "known_error": "In our tests HSE06 left no gap in two magnets that are measured to have one of about 1 eV or more."}, "notes": ["The calculation keeps the crystal's symmetry, so it could miss a gap that needs orbitals or charges to order, or atoms to pair.", "The remaining notes are on the crystal's structure and ground state.", "r²SCAN can give a metal moments that are too large, or that the real one lacks, and can choose the wrong order.", "r²SCAN's large moments on Mn made several metals' volumes over 5% too large in our tests."], "caution": "The crystal's structure or ground state is in some doubt; see the notes after the results.", "structure": {"cell": {"a": 10.961}, "sites": [["Mn", "4a", 0, 0, 0], ["Mn", "32f", 0.3726, 0.3726, 0.3726], ["S", "8c", 0.25, 0.25, 0.25], ["S", "24e", 0.2451, 0, 0]], "relaxed_in": "r²SCAN", "starting_structure": "a guess, made by putting other elements into another crystal's structure, and relaxing or resizing it with learned potentials"}, "values": {"band_gap_eV": 0.0}, "ground_state": {"method": "r²SCAN", "program": "dft", "energy_above_hull_meV_per_atom": 136, "band_gap_eV": 0.0, "magnetic_order": "antiferromagnetic"}, "notes_on_the_results": {"notes": ["The bands touch, cross or nearly do, so any gap is under 0.05 eV.", "The band edges aren't followed once the gap has closed, so how far the bands overlap or have crossed is unknown.", "The remaining notes are on the crystal's structure and ground state.", "Learned potentials relaxed some other structures of this formula and put them higher, and DFT didn't calculate them, so one may still be lower.", "In its magnetic order, a distortion strains the crystal by up to 0.4% and shifts atoms by up to 0.02 Å, which is averaged out in the structure that is given."]}, "run_times": {"this_property": ["HSE06 single point with band energies, 2 runs (34 atoms, 3×3×3 k-mesh, bands at 8 k-points, spin-polarised): 4.7 to 5.0 min each on 32 vCPUs (Intel Xeon).", "PBEsol+U single point, 2 runs (34 atoms, 4 k-points, spin-polarised): 8 to 10 s each on 4 vCPUs (AMD EPYC).", "PBEsol+U search for the lowest filling of the orbitals (34 atoms, 4 k-points, spin-polarised, light settings): 18 s on 4 vCPUs (AMD EPYC).", "Together these used 5.2 vCPU-hours."]}}